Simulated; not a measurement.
{"formula": "AgAuSb4", "space_group": "P2/m", "property": "Bader charges", "method": {"name": "r²SCAN+rVV10, with Bader's analysis of the density", "program": "our DFT code", "known_error": "In our tests on over 100 crystals, our DFT code's and VASP's mean charges of an element differed by 0.01 e in the median, and by about 0.3 e at most, in perchlorates, where our DFT code's match a calculation with all the electrons."}, "notes": ["Sites are numbered by element in the order of the structure's list, and are given only where an element's atoms differ by 0.05 e or more.", "A Bader charge is not an oxidation state: in a salt it's usually smaller, and in an alloy it also counts how the atoms share the space.", "Our own script averages the atoms' charges, and gives any maximum of the density on a bond between two like atoms of a non-metal or metalloid to those atoms.", "Electrons between the atoms, as in an electride, count as an atom's unless the density has a maximum there.", "The values leave out spin–orbit coupling."], "values": {"mean_charges_e": {"Ag": -0.11, "Au": -0.55, "Sb": 0.17}, "charges_of_unlike_sites_e": {"Sb1": 0.22, "Sb2": 0.11}, "mean_basin_volumes_Å3": {"Ag": 20.9, "Au": 24.0, "Sb": 25.9}}, "structure": {"cell": {"a": 5.114, "b": 4.101, "c": 7.087, "beta": 89.99}, "sites": [["Ag", "1a", 0, 0, 0], ["Au", "1f", 0, 0.5, 0.5], ["Sb", "2m", 0.3175, 0, 0.6632], ["Sb", "2n", 0.3171, 0.5, 0.1722]], "relaxed_in": "r²SCAN+rVV10", "starting_structure": "a calculated one from the Open Quantum Materials Database"}, "ground_state": {"method": "r²SCAN+rVV10", "program": "our DFT code", "energy_above_hull_meV_per_atom": 87, "magnetic_order": "none"}, "run_times": {"this_property": ["Our DFT code, r²SCAN+rVV10 single point with Bader charges (6 atoms, 560 k-points): 9 s on 16 vCPUs (Intel Xeon)."]}}